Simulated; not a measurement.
{"formula": "Sc3ZrP4", "space_group": "Cmmm", "property": "optical response and colour of a metal", "method": {"name": "r²SCAN", "program": "dft", "known_error": "In our tests on 21 metals, its reflectance near 633 nm missed the measured one by 4 percentage points in the median, but by 19 to 28 in copper, TiN and AuAl₂, and in an earlier test by 38 in VN."}, "notes": ["The spectrum is that of independent particles, without local fields or spin–orbit coupling. The free electrons' damping isn't calculated, but taken as 0.1 eV. The transitions between bands are smeared by 0.1 eV, and their lifetimes, which would smooth peaks and dips, are left out.", "A reflectance is a flat surface's at normal incidence, and the colour is that of its mirror reflection in daylight. They and ε are means over polarisations. The film is free-standing and has that mean ε, and the sunlight is AM1.5G. The sphere is far smaller than the wavelength, and a value for a range is a mean over photon energy.", "The lowest plasmon is taken as the first energy at which ε₁ rises through zero with an ε₂ under 2, or under 5 if that zero is sharp. The strongest peak of energy loss can lie far higher. Over 8 eV ε₁ often grazes zero, so the plasmon can be many eV wide, and another zero could have counted. Its energy hasn't been tested against measurement."], "structure": {"cell": {"a": 7.508, "b": 10.605, "c": 3.749}, "sites": [["Sc", "2a", 0, 0, 0], ["Sc", "4f", 0.25, 0.25, 0.5], ["Zr", "2b", 0.5, 0, 0], ["P", "4h", 0.2498, 0, 0.5], ["P", "4i", 0, 0.2501, 0]], "relaxed_in": "r²SCAN", "starting_structure": "a calculated one from the Alexandria database"}, "values": {"unscreened_plasma_energy_of_free_electrons_eV": 4.26, "polarisation_of_plasmon_and_onset": "none, as they are those of the mean ε", "lowest_plasmon_eV": 18.01, "interband_onset_eV": null, "reflectance_percent": {"450 nm": 42, "550 nm": 41, "633 nm": 37, "650 nm": 36}, "permittivity_at_633_nm": {"ε1": 9.0, "ε2": 10}, "interband_ε2": {"0.5 eV": 3.4, "0.75 eV": 5.2, "1 eV": 7.7, "1.25 eV": 8.7, "1.5 eV": 8.5, "2 eV": 10, "3 eV": 11, "5 eV": 9.9}, "colour_CIELAB": {"L*": 69, "a*": -3, "b*": -2, "C*": 4}, "sunlight_absorbed_by_an_opaque_piece_percent": 57, "daylight_through_a_10_nm_film_percent": 33, "width_of_hyperbolic_range_eV": 0.0, "absorption_of_a_small_sphere_in_water_um2_per_um3": {"400 to 700 nm": 13, "700 to 1350 nm": 8.8}, "mean_interband_ε2_from_800_to_2500_nm": 7.1}, "ground_state": {"method": "r²SCAN", "program": "dft", "energy_above_hull_meV_per_atom": 0, "magnetic_order": "none"}, "notes_on_the_results": {"notes": ["The free electrons' plasma energy is 4.26 eV (4.2 along a, 4.3 along b and 4.3 along c). The mean ε₁ first rises through zero at 1.01 eV, but with an ε₂ of 9.6 that is too damped to count as a plasmon. The lowest zero that is sharp, or has little loss, is the plasmon at 18.01 eV.", "Up to 8 eV, the mean ε₂ of the transitions between bands has a local peak of 13 at 2.5 eV. It is already over 1 at 0.3 eV, the lowest energy that is looked at, so no onset is given. A clear window, in which it stays under 1 just above the plasmon, is looked for only where the plasmon lies under 5 eV.", "Between 0.5 and 5 eV, a small sphere of it in water absorbs with its most prominent peak at 0.91 eV, where its cross-section for each volume is 11 μm² per μm³ and ε is −3.3 + 8.7i for the polarisation that absorbs most. By 5 eV that cross-section has risen further, to 46. The sphere's plasmon needs ε₁ near −3.5 and a small ε₂.", "From 7.25 eV to 7.51 eV, ε₁ is negative for one polarisation and positive for another, and that is the widest of several such stretches. But to count as hyperbolic it has to be larger in size than ε₂ in both, and no such range is 0.05 eV wide. Within that stretch it comes nearest at 7.31 eV, where ε is 0.23 + 5.3i along a, 0.11 + 5.5i along b and −0.20 + 5.3i along c."]}, "run_times": {"this_property": ["r²SCAN single point with independent-particle optics (8 atoms, 384 k-points, 64 empty bands, k·p interpolation between the k-points): 18 min on 4 vCPUs (AMD EPYC)."]}}